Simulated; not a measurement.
{"material": "Si/Si₀.₈₄₃₇₅Ge₀.₁₅₆₂₅ on Si(001)", "family": "junctions of silicon, germanium and tin", "design": {"substrate": "Si", "face": "001", "first": "Si", "second": "Si0.84375Ge0.15625"}, "junction": "Si/Si₀.₈₄₃₇₅Ge₀.₁₅₆₂₅ on Si(001)", "substrate": "Si", "face": "001", "method": "VASP. Each layer is strained to the substrate's lattice and relaxed in r²SCAN+rVV10. Its band edges are HSE06's, plus the shift that spin–orbit coupling gives the valence edge in r²SCAN. A superlattice of the two, relaxed in r²SCAN, lines them up. An alloy's conduction edge is the centre of its lowest unfolded valley. Its valence edge comes from the centre of its cell's three top levels, split again by the standard three-band formula, with its parents' calculated splitting under this strain and the cell's own strength of spin–orbit coupling.", "check_against_measurements": {"summary": "Against 19 measured junctions on (001), the barrier for holes missed by 0.10 eV on average, which passed narrowly. Most were measured by only one laboratory each, 17 have pure silicon as one side, and only three differ in tin, by up to 10%. The four barriers for electrons all join silicon to alloys with at most 35% germanium, so those in germanium-rich or tin alloys are unchecked, as are junctions of germanium with its tin alloys, the (110) face and the gaps.", "properties": {"barrier for holes": {"bar": "met", "least_change_taken_as_resolved": "0.2 eV"}, "barrier for electrons": {"bar": "missed, with only four measured junctions against the six needed, though those were 0.05 eV off on average", "least_change_taken_as_resolved": "0.2 eV"}}}, "limits": "The atoms are at rest and the interfaces abrupt. Each layer is taken as coherent and uniform, whether or not it could be grown so. This method's gaps are mostly too small, by up to about 0.3 eV in cubic III–V compounds, 0.5 in cubic II–VI ones and 0.9 in ZnO, so it can close a narrow gap that is really open. Against the centre of the top levels in cells of 256 atoms, in r²SCAN without spin–orbit coupling, an alloy's valence edge was mostly within 0.04 eV, but up to 0.12 too low in alloys of very unlike anions, whose highest, partly localised level lay up to 0.18 above it. The small cell also mixes the valleys, so the conduction edge can lie 0.3 eV above the cell's lowest level, and is then uncertain by about 0.1.", "definition": "A barrier is the step in energy that a carrier meets in passing from the first layer into the second, as the mean of the superlattice's two interfaces. For electrons it is the second layer's conduction edge less the first's, and for holes the first layer's valence edge less the second's.", "barriers_eV": {"HSE06": {"electrons": 0.042, "holes": -0.149}, "HSE06 with spin–orbit coupling": {"electrons": 0.042, "holes": -0.164}}, "alignment_as_calculated": "of type II, with electrons in the first layer and holes in the second, whose edges lie 0.96 eV apart, though its smaller barrier is near enough to zero for the method's error to change the type", "first_layer": {"material": "Si", "cell": "four atoms", "unstrained_a_by_Vegards_law_A": 5.432, "mean_strain_in_plane_percent": 0.0, "strain_along_growth_axis_percent": 0.0, "mean_tensile_stress_in_plane_GPa": 0.0, "mean_bond_lengths_A": {"Si–Si": 2.352}, "band_gap_eV": {"HSE06": 1.138, "HSE06 with spin–orbit coupling": 1.123}, "HSE06_valleys_above_conduction_edge_eV": {"Δ": [-0.0, -0.0, 0.0], "X": [0.15, 0.15, 0.15], "L": [1.1, 1.1, 1.1, 1.1], "Γ": [2.18]}, "r2SCAN_splitting_of_top_two_valence_bands_eV": 0.0, "structure_before_relaxing": {"cell_A": [[3.841, 0.0, 0.0], [0.0, 3.841, 0.0], [0.0, 0.0, 5.432]], "symbols": ["Si", "Si", "Si", "Si"], "positions_A": [[0.0, 0.0, 0.679], [1.92, 0.0, 2.037], [1.92, 1.92, 3.395], [0.0, 1.92, 4.753]]}, "structure_after_relaxing": {"cell_A": [[3.841, 0.0, 0.0], [0.0, 3.841, 0.0], [0.0, 0.0, 5.432]], "symbols": ["Si", "Si", "Si", "Si"], "positions_A": [[0.0, 0.0, 0.679], [1.92, 0.0, 2.037], [1.92, 1.92, 3.395], [0.0, 1.92, 4.753]]}}, "second_layer": {"material": "Si0.84375Ge0.15625", "cell": "one special quasirandom structure of 32 atoms", "unstrained_a_by_Vegards_law_A": 5.466, "mean_strain_in_plane_percent": -0.62, "strain_along_growth_axis_percent": 0.35, "mean_tensile_stress_in_plane_GPa": -0.9, "mean_bond_lengths_A": {"Ge–Ge": 2.426, "Si–Ge": 2.383, "Si–Si": 2.349}, "band_gap_eV": {"HSE06": 1.032, "HSE06 with spin–orbit coupling": 1.001}, "HSE06_valleys_above_conduction_edge_eV": {"Δ": [0.0, 0.0, 0.09], "X": [0.11, 0.08, 0.19], "L": [0.95, 0.95, 0.95, 0.96], "Γ": [2.14]}, "splitting_of_top_two_valence_bands_from_its_parents_under_this_strain_eV": 0.038, "small_cells_own_highest_level_above_the_valence_edge_eV": -0.001, "structure_before_relaxing": {"cell_A": [[7.682, 0.0, 0.0], [0.0, 7.682, 0.0], [0.0, 0.0, 10.996]], "symbols": ["Si", "Si", "Si", "Si", "Si", "Si", "Si", "Si", "Si", "Si", "Si", "Ge", "Si", "Si", "Si", "Ge", "Ge", "Si", "Si", "Si", "Si", "Si", "Si", "Si", "Si", "Ge", "Si", "Si", "Si", "Si", "Si", "Ge"], "positions_A": [[0.0, 0.0, 0.687], [1.92, 0.0, 2.062], [1.92, 1.92, 3.436], [0.0, 1.92, 4.811], [0.0, 0.0, 6.185], [1.92, 0.0, 7.56], [1.92, 1.92, 8.934], [0.0, 1.92, 10.309], [0.0, 3.841, 0.687], [1.92, 3.841, 2.062], [1.92, 5.762, 3.436], [0.0, 5.762, 4.811], [0.0, 3.841, 6.185], [1.92, 3.841, 7.56], [1.92, 5.762, 8.934], [0.0, 5.762, 10.309], [3.841, 0.0, 0.687], [5.762, 0.0, 2.062], [5.762, 1.92, 3.436], [3.841, 1.92, 4.811], [3.841, 0.0, 6.185], [5.762, 0.0, 7.56], [5.762, 1.92, 8.934], [3.841, 1.92, 10.309], [3.841, 3.841, 0.687], [5.762, 3.841, 2.062], [5.762, 5.762, 3.436], [3.841, 5.762, 4.811], [3.841, 3.841, 6.185], [5.762, 3.841, 7.56], [5.762, 5.762, 8.934], [3.841, 5.762, 10.309]]}, "structure_after_relaxing": {"cell_A": [[7.682, 0.0, 0.0], [0.0, 7.682, 0.0], [0.0, 0.0, 10.97]], "symbols": ["Si", "Si", "Si", "Si", "Si", "Si", "Si", "Si", "Si", "Si", "Si", "Ge", "Si", "Si", "Si", "Ge", "Ge", "Si", "Si", "Si", "Si", "Si", "Si", "Si", "Si", "Ge", "Si", "Si", "Si", "Si", "Si", "Ge"], "positions_A": [[0.001, 0.024, 0.706], [1.9, 0.01, 2.082], [1.917, 1.923, 3.443], [0.004, 1.92, 4.811], [0.003, 0.027, 6.191], [1.924, 0.011, 7.537], [1.92, 1.921, 8.91], [0.004, 1.917, 10.282], [0.024, 3.817, 0.685], [1.923, 3.829, 2.06], [1.94, 5.758, 3.412], [0.003, 5.761, 4.809], [-0.0, 3.814, 6.185], [1.92, 3.83, 7.531], [1.916, 5.762, 8.864], [0.004, 5.765, 10.28], [3.841, 0.029, 0.702], [5.783, 0.011, 2.083], [5.765, 1.901, 3.464], [3.837, 1.917, 4.804], [3.837, 0.004, 6.17], [5.758, 0.011, 7.538], [5.762, 1.925, 8.916], [3.837, 1.94, 10.26], [3.817, 3.813, 0.679], [5.758, 3.831, 2.061], [5.741, 5.782, 3.433], [3.837, 5.765, 4.802], [3.841, 3.837, 6.164], [5.761, 3.83, 7.532], [5.766, 5.758, 8.869], [3.838, 5.74, 10.258]]}}, "superlattice_before_relaxing": {"cell_A": [[7.682, 0.0, 0.0], [0.0, 7.682, 0.0], [0.0, 0.0, 32.751]], "symbols": ["Si", "Si", "Si", "Si", "Si", "Si", "Si", "Si", "Si", "Si", "Si", "Si", "Si", "Si", "Si", "Si", "Si", "Si", "Si", "Si", "Si", "Si", "Si", "Si", "Si", "Si", "Si", "Si", "Si", "Si", "Si", "Si", "Si", "Si", "Si", "Si", "Si", "Si", "Si", "Si", "Si", "Si", "Si", "Si", "Si", "Si", "Si", "Si", "Si", "Si", "Si", "Si", "Si", "Si", "Si", "Si", "Si", "Si", "Si", "Ge", "Si", "Si", "Si", "Ge", "Ge", "Si", "Si", "Si", "Si", "Si", "Si", "Si", "Si", "Ge", "Si", "Si", "Si", "Si", "Si", "Ge", "Si", "Si", "Si", "Si", "Si", "Si", "Si", "Ge", "Ge", "Si", "Si", "Si", "Si", "Ge", "Si", "Si"], "positions_A": [[0.0, 0.0, 0.679], [1.92, 0.0, 2.037], [1.92, 1.92, 3.395], [0.0, 1.92, 4.753], [0.0, 0.0, 6.111], [1.92, 0.0, 7.469], [1.92, 1.92, 8.827], [0.0, 1.92, 10.185], [0.0, 0.0, 11.543], [1.92, 0.0, 12.901], [1.92, 1.92, 14.259], [0.0, 1.92, 15.617], [0.0, 3.841, 0.679], [1.92, 3.841, 2.037], [1.92, 5.762, 3.395], [0.0, 5.762, 4.753], [0.0, 3.841, 6.111], [1.92, 3.841, 7.469], [1.92, 5.762, 8.827], [0.0, 5.762, 10.185], [0.0, 3.841, 11.543], [1.92, 3.841, 12.901], [1.92, 5.762, 14.259], [0.0, 5.762, 15.617], [3.841, 0.0, 0.679], [5.762, 0.0, 2.037], [5.762, 1.92, 3.395], [3.841, 1.92, 4.753], [3.841, 0.0, 6.111], [5.762, 0.0, 7.469], [5.762, 1.92, 8.827], [3.841, 1.92, 10.185], [3.841, 0.0, 11.543], [5.762, 0.0, 12.901], [5.762, 1.92, 14.259], [3.841, 1.92, 15.617], [3.841, 3.841, 0.679], [5.762, 3.841, 2.037], [5.762, 5.762, 3.395], [3.841, 5.762, 4.753], [3.841, 3.841, 6.111], [5.762, 3.841, 7.469], [5.762, 5.762, 8.827], [3.841, 5.762, 10.185], [3.841, 3.841, 11.543], [5.762, 3.841, 12.901], [5.762, 5.762, 14.259], [3.841, 5.762, 15.617], [0.001, 0.024, 17.002], [1.9, 0.01, 18.378], [1.917, 1.923, 19.739], [0.004, 1.92, 21.107], [0.003, 0.027, 22.487], [1.924, 0.011, 23.833], [1.92, 1.921, 25.206], [0.004, 1.917, 26.578], [0.024, 3.817, 16.981], [1.923, 3.829, 18.356], [1.94, 5.758, 19.708], [0.003, 5.761, 21.105], [7.682, 3.814, 22.481], [1.92, 3.83, 23.827], [1.916, 5.762, 25.16], [0.004, 5.765, 26.576], [3.841, 0.029, 16.998], [5.783, 0.011, 18.379], [5.765, 1.901, 19.76], [3.837, 1.917, 21.1], [3.837, 0.004, 22.466], [5.758, 0.011, 23.834], [5.762, 1.925, 25.212], [3.837, 1.94, 26.556], [3.817, 3.813, 16.975], [5.758, 3.831, 18.357], [5.741, 5.782, 19.729], [3.837, 5.765, 21.098], [3.841, 3.837, 22.46], [5.761, 3.83, 23.828], [5.766, 5.758, 25.165], [3.838, 5.74, 26.554], [0.001, 0.024, 27.973], [1.9, 0.01, 29.348], [1.917, 1.923, 30.709], [0.004, 1.92, 32.077], [0.024, 3.817, 27.951], [1.923, 3.829, 29.326], [1.94, 5.758, 30.678], [0.003, 5.761, 32.076], [3.841, 0.029, 27.968], [5.783, 0.011, 29.349], [5.765, 1.901, 30.73], [3.837, 1.917, 32.07], [3.817, 3.813, 27.945], [5.758, 3.831, 29.327], [5.741, 5.782, 30.699], [3.837, 5.765, 32.069]]}, "superlattice_after_relaxing": {"cell_A": [[7.682, 0.0, 0.0], [0.0, 7.682, 0.0], [0.0, 0.0, 32.751]], "symbols": ["Si", "Si", "Si", "Si", "Si", "Si", "Si", "Si", "Si", "Si", "Si", "Si", "Si", "Si", "Si", "Si", "Si", "Si", "Si", "Si", "Si", "Si", "Si", "Si", "Si", "Si", "Si", "Si", "Si", "Si", "Si", "Si", "Si", "Si", "Si", "Si", "Si", "Si", "Si", "Si", "Si", "Si", "Si", "Si", "Si", "Si", "Si", "Si", "Si", "Si", "Si", "Si", "Si", "Si", "Si", "Si", "Si", "Si", "Si", "Ge", "Si", "Si", "Si", "Ge", "Ge", "Si", "Si", "Si", "Si", "Si", "Si", "Si", "Si", "Ge", "Si", "Si", "Si", "Si", "Si", "Ge", "Si", "Si", "Si", "Si", "Si", "Si", "Si", "Ge", "Ge", "Si", "Si", "Si", "Si", "Ge", "Si", "Si"], "positions_A": [[0.006, 0.021, 0.702], [1.926, 0.002, 2.05], [1.925, 1.921, 3.405], [-0.0, 1.921, 4.756], [-0.0, -0.001, 6.113], [1.92, -0.0, 7.472], [1.921, 1.92, 8.83], [-0.001, 1.92, 10.185], [-0.002, -0.0, 11.544], [1.919, -0.001, 12.898], [1.913, 1.919, 14.252], [0.004, 1.917, 15.629], [0.001, 3.819, 0.703], [1.928, 3.838, 2.044], [1.922, 5.76, 3.4], [-0.0, 5.761, 4.755], [-0.0, 3.841, 6.114], [1.92, 3.841, 7.472], [1.921, 5.762, 8.83], [-0.001, 5.762, 10.186], [-0.0, 3.841, 11.54], [1.916, 3.843, 12.9], [1.916, 5.763, 14.258], [0.004, 5.765, 15.628], [3.835, -0.002, 0.678], [5.756, 0.002, 2.04], [5.757, 1.92, 3.401], [3.842, 1.92, 4.763], [3.841, -0.001, 6.116], [5.762, -0.0, 7.472], [5.761, 1.92, 8.829], [3.842, 1.92, 10.188], [3.843, 0.0, 11.546], [5.763, -0.002, 12.908], [5.768, 1.924, 14.261], [3.837, 1.941, 15.596], [3.841, 3.842, 0.671], [5.755, 3.838, 2.042], [5.76, 5.761, 3.397], [3.842, 5.761, 4.758], [3.842, 3.842, 6.117], [5.762, 3.841, 7.472], [5.761, 5.761, 8.829], [3.842, 5.761, 10.188], [3.841, 3.841, 11.547], [5.766, 3.843, 12.902], [5.766, 5.758, 14.267], [3.836, 5.743, 15.606], [0.001, 0.0, 16.999], [1.9, 0.003, 18.378], [1.918, 1.924, 19.732], [0.004, 1.92, 21.101], [0.003, 0.029, 22.485], [1.924, 0.012, 23.83], [1.92, 1.921, 25.202], [0.003, 1.917, 26.574], [0.024, 3.841, 16.977], [1.924, 3.837, 18.354], [1.941, 5.758, 19.713], [0.003, 5.762, 21.108], [7.682, 3.812, 22.479], [1.92, 3.83, 23.824], [1.916, 5.762, 25.155], [0.003, 5.765, 26.572], [3.841, 0.006, 16.991], [5.782, 0.004, 18.379], [5.764, 1.901, 19.753], [3.837, 1.917, 21.096], [3.837, 0.006, 22.463], [5.758, 0.012, 23.83], [5.762, 1.925, 25.208], [3.837, 1.941, 26.552], [3.817, 3.836, 16.967], [5.757, 3.838, 18.354], [5.741, 5.781, 19.734], [3.837, 5.765, 21.101], [3.841, 3.836, 22.458], [5.761, 3.83, 23.824], [5.766, 5.759, 25.16], [3.838, 5.74, 26.549], [0.0, 0.025, 27.969], [1.899, 0.012, 29.344], [1.917, 1.923, 30.709], [0.005, 1.922, 32.08], [0.023, 3.816, 27.946], [1.923, 3.828, 29.322], [1.941, 5.757, 30.669], [0.004, 5.76, 32.067], [3.841, 0.03, 27.965], [5.783, 0.012, 29.346], [5.766, 1.901, 30.731], [3.837, 1.916, 32.07], [3.817, 3.813, 27.941], [5.759, 3.829, 29.322], [5.741, 5.781, 30.691], [3.836, 5.765, 32.058]]}, "run_times": ["r²SCAN+rVV10 relaxation of a strained layer in VASP, 2 runs (4 to 32 atoms): 43 to 696 s each on 16 vCPUs (AMD EPYC).", "r²SCAN and HSE06 levels of a strained layer in VASP, 2 runs (4 to 32 atoms): 32 to 755 s each on 16 vCPUs (AMD EPYC, Intel Xeon).", "r²SCAN levels of a strained layer, without and with spin–orbit coupling, in VASP, 2 runs (4 to 32 atoms): 29 to 309 s each on 16 vCPUs (Intel Xeon).", "r²SCAN relaxation of the superlattice in VASP (96 atoms): 172 s on 60 vCPUs (Intel Xeon)."]}